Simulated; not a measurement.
{"formula": "MgCdTi2O6", "space_group": "R3", "property": "spin–orbit splittings at the band edges", "method": {"name": "r²SCAN with spin–orbit coupling", "program": "dft", "known_error": "In our tests on 11 semiconductors with no atom heavier than tellurium, r²SCAN's split-off energies were typically 5% under the measured ones (in Carrier and Wei, arXiv:cond-mat/0403409), while its gaps are usually too narrow, and its spin splittings have had only one test against measurement (Sakano et al., arXiv:1205.3005)."}, "notes": ["The bands, and so the gap, were made self-consistent with spin–orbit coupling, with no atom moved.", "Coordinates of k are in the reciprocal axes of the conventional cell.", "The remaining notes are on the crystal's structure and ground state.", "In a wide-gap oxide of Ti, V, Nb, Ta, Mo or W, the gap in r²SCAN is typically 0 to 15% below the measured edge of absorption, by our tests."], "values": {"r²SCAN_gap_without_the_coupling_eV": 3.63, "r²SCAN_gap_with_the_coupling_eV": 3.62, "valence_top_at": "near k = (0, 0, 0.5)", "conduction_bottom_at": "near k = (0.09, 0.37, 0.49)", "valence_spin_splitting_meV": 5, "conduction_spin_splitting_meV": 6}, "structure": {"cell": {"a": 5.163, "c": 14.255}, "sites": [["Mg", "3a", 0, 0, 0], ["Cd", "3a", 0, 0, 0.2787], ["Ti", "3a", 0, 0, 0.4959], ["Ti", "3a", 0, 0, 0.7899], ["O", "9b", 0.0108, 0.3579, 0.0694], ["O", "9b", 0.0724, 0.7228, 0.5575]], "relaxed_in": "r²SCAN", "starting_structure": "a calculated one, made by putting other elements into a structure from the Materials Project or the Crystallography Open Database and relaxing it with the learned potential PET-OMat"}, "ground_state": {"method": "r²SCAN", "program": "dft", "energy_above_hull_meV_per_atom": 10, "magnetic_order": "none"}, "notes_on_the_results": {"notes": ["Without the coupling, neither edge is a threefold level that lies clear of the other bands, so no split-off energy is given.", "Spins at the valence edge: the band's two branches lie 4.7 meV apart. The edge is a valley away from the k-points at which time reversal makes them meet, so it has no linear coefficient.", "Spins at the conduction edge: the band's two branches lie 5.5 meV apart. The edge is a valley away from the k-points at which time reversal makes them meet, so it has no linear coefficient."]}, "run_times": {"this_property": ["r²SCAN+SOC single point with band energies (10 atoms, 98 k-points, with a search for the band edges over many further k-points): 12 s on 16 vCPUs (Intel Xeon)."]}}